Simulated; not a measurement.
{"formula": "CsReO4", "space_group": "I4_1/amd", "property": "band gap", "method": {"name": "HSE06, without phonons or spin–orbit coupling, but for the values that name the coupling", "program": "dft"}, "notes": ["The change that spin–orbit coupling makes to the gap is from HSE06 made self-consistent with it.", "The remaining notes are on the crystal's structure and ground state.", "A real form can lie above another if it is made at high pressure or temperature. DFT can also misrank two forms, as r²SCAN puts rutile above anatase, and hcp Co above bcc."], "caution": "The crystal's structure or ground state is in some doubt; see the notes after the results.", "values": {"band_gap_eV": 5.89, "gap_type": "direct", "valence_top_at": "Γ", "conduction_bottom_at": "Γ", "least_direct_gap_eV": 5.89, "band_gap_with_spin_orbit_eV": 5.89, "least_direct_gap_with_spin_orbit_eV": 5.89}, "structure": {"origin_choice": 2, "cell": {"a": 5.912, "c": 14.749}, "sites": [["Cs", "4a", 0, 0.75, 0.125], ["Re", "4b", 0, 0.25, 0.375], ["O", "16h", 0, 0.0101, 0.3079]], "relaxed_in": "r²SCAN", "starting_structure": "a calculated one from the Materials Project"}, "ground_state": {"method": "r²SCAN", "program": "dft", "energy_above_hull_meV_per_atom": 10, "band_gap_eV": 4.82, "band_gap_with_spin_orbit_eV": 4.81, "magnetic_order": "none"}, "notes_on_the_results": {"notes": ["The remaining notes are on the crystal's structure and ground state.", "The crystal lies 10 meV per atom above another structure of this formula, one from the Materials Project in space group Pnma."], "on_the_method": {"known_error": "In our tests on 35 oxides of early transition metals to which it gave over 4 eV, HSE06's gap was always wider than the measured one, mostly an edge of absorption, by 1.0 eV on average."}}, "run_times": {"this_property": ["HSE06 single point with band energies (12 atoms, 32 k-points, bands at 3 k-points): 16 s on 16 vCPUs (Intel Xeon).", "HSE06 single point (12 atoms, 16 k-points): 7 s on 16 vCPUs (AMD EPYC).", "HSE06+SOC single point (12 atoms, 16 k-points): 20 s on 16 vCPUs (AMD EPYC).", "Together these used 11 vCPU-minutes."]}}